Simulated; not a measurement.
{"series": "Wet etching of GeH(SiH₃)F–SiH₃, with 3 further water molecules", "what_changes": "the etchant", "about": "These values are gathered from the members' own records, and the series may have further members that aren't given here. A pair of members is compared in the methods that have both. The methods disagree on it if two put it in opposite orders, each by more than any stated margin, and it's otherwise too close to tell if one is within that margin. Signs are counted likewise. A percentage is null where the mean size is within the margin. Agreement between methods doesn't show that they're right.", "quantities": [{"quantity": "the free-energy barrier at 25 °C, in kJ/mol, as the largest rise from the separate reactants, their complex or an intermediate", "methods_and_checks": ["Each cluster is a free molecule, whose name gives the bond that breaks after a dash, or as atoms 1 and 2 of its SMILES, and one step's rate isn't a film's etch rate. The functionals' values are def2-TZVPD single points by PySCF 2.15.1, in SMD water unless another continuum is named, on B3LYP-D4's structures, which a learned potential proposed, and with B3LYP-D4's vibrations. Any CCSD(T) is Psi4 1.11's DLPNO, with MP2's correction to the basis limit and ωB97M-V's solvation. The separate reactants are the cluster alone, and the etchant with its waters, each at 1 mol/L but for water, which is pure. Every method's barrier is along the path whose top is the lowest found by ωB97M-V, though it may start from a minimum beside that path, and every method's highest free energy is on that same path, which needn't be the lowest by the other methods. These calculations missed their check against measurements. ωB97M-V's barriers are 13 kJ/mol (17%) off on average for molecules in water, and order 49 of 53 clearly different pairs rightly, but its differences are about as far off as the measured ones are large. Against films' etch rates it's 27 kJ/mol (30%) off for Si, Ge and their compounds, and 44 (54%) too low for metals' oxides. It orders only 24 of 35 clear pairs of films rightly, and wrongly makes nitride faster than silica in dilute HF, and Ge slower than Si in H₂O₂.", {"for": ["OH⁻"], "about": "Water's own path also runs in such a bath, so a barrier above water's doesn't mean that this etchant slows the step."}, {"for": ["H₂O₂, as an oxidant", "HO₂⁻, as an oxidant", "peracetic acid, as an oxidant"], "about": "In our oxidations by peroxides, ωB97M-V is on average 14 kJ/mol (about 12% of the barrier) above CCSD(T) at 100 highest saddles whose O–O is over 1.7 Å, by up to 49, but on average level with it at 292 shorter ones. So a barrier with a long O–O is probably too high, and its choice between two mechanisms with unlike O–O lengths is unreliable."}, {"for": ["H₂O₂, as an oxidant", "HO₂⁻, as an oxidant", "peracetic acid, as an oxidant"], "about": "The products' complex is the lowest oxidised form that was found, which may lie further steps beyond the last saddle."}], "members": [{"member": "water", "note": "Associative.", "ωB97M-V": 163.7, "PBE0-D3(BJ)": 154.5, "r²SCAN-D4": 150.4, "LC-ωPBE-D3(BJ)": 169.7, "ωB97M-V in C-PCM": 177.4}, {"member": "OH⁻", "note": "Associative.", "ωB97M-V": 110.9, "PBE0-D3(BJ)": 104.6, "r²SCAN-D4": 110.2, "LC-ωPBE-D3(BJ)": 124.4, "ωB97M-V in C-PCM": 106.5}, {"member": "HF", "note": "Associative.", "ωB97M-V": 154.7, "PBE0-D3(BJ)": 154.2, "r²SCAN-D4": 148.0, "LC-ωPBE-D3(BJ)": 165.2, "ωB97M-V in C-PCM": 165.1}, {"member": "F⁻", "note": "Associative.", "ωB97M-V": 143.3, "PBE0-D3(BJ)": 147.7, "r²SCAN-D4": 141.9, "LC-ωPBE-D3(BJ)": 162.4, "ωB97M-V in C-PCM": 136.2}, {"member": "HF₂⁻", "note": "Associative. Its record lists a doubt.", "ωB97M-V": 152.6, "PBE0-D3(BJ)": 157.3, "r²SCAN-D4": 149.1, "LC-ωPBE-D3(BJ)": 171.6, "ωB97M-V in C-PCM": 148.6}, {"member": "H₂O₂, as an oxidant", "note": "Oxidation in several steps.", "ωB97M-V": 99.5, "PBE0-D3(BJ)": 99.7, "LC-ωPBE-D3(BJ)": 127.0, "ωB97M-V in C-PCM": 106.3}, {"member": "HO₂⁻, as an oxidant", "note": "Oxidation in several steps. Its record lists a doubt.", "ωB97M-V": 41.3, "PBE0-D3(BJ)": 39.2, "r²SCAN-D4": 34.2, "LC-ωPBE-D3(BJ)": 71.8, "ωB97M-V in C-PCM": 34.3}, {"member": "peracetic acid, as an oxidant", "note": "Oxidation in several steps.", "ωB97M-V": 88.7, "PBE0-D3(BJ)": 75.5, "r²SCAN-D4": 59.3, "LC-ωPBE-D3(BJ)": 108.3, "ωB97M-V in C-PCM": 95.3}]}, {"quantity": "the path's highest free energy above the separate reactants at 25 °C, in kJ/mol", "methods_and_checks": ["Each cluster is a free molecule, whose name gives the bond that breaks after a dash, or as atoms 1 and 2 of its SMILES, and one step's rate isn't a film's etch rate. The functionals' values are def2-TZVPD single points by PySCF 2.15.1, in SMD water unless another continuum is named, on B3LYP-D4's structures, which a learned potential proposed, and with B3LYP-D4's vibrations. Any CCSD(T) is Psi4 1.11's DLPNO, with MP2's correction to the basis limit and ωB97M-V's solvation. The separate reactants are the cluster alone, and the etchant with its waters, each at 1 mol/L but for water, which is pure. Every method's barrier is along the path whose top is the lowest found by ωB97M-V, though it may start from a minimum beside that path, and every method's highest free energy is on that same path, which needn't be the lowest by the other methods. These calculations missed their check against measurements. ωB97M-V's barriers are 13 kJ/mol (17%) off on average for molecules in water, and order 49 of 53 clearly different pairs rightly, but its differences are about as far off as the measured ones are large. Against films' etch rates it's 27 kJ/mol (30%) off for Si, Ge and their compounds, and 44 (54%) too low for metals' oxides. It orders only 24 of 35 clear pairs of films rightly, and wrongly makes nitride faster than silica in dilute HF, and Ge slower than Si in H₂O₂.", {"for": ["OH⁻"], "about": "Water's own path also runs in such a bath, so a barrier above water's doesn't mean that this etchant slows the step."}, {"for": ["H₂O₂, as an oxidant", "HO₂⁻, as an oxidant", "peracetic acid, as an oxidant"], "about": "In our oxidations by peroxides, ωB97M-V is on average 14 kJ/mol (about 12% of the barrier) above CCSD(T) at 100 highest saddles whose O–O is over 1.7 Å, by up to 49, but on average level with it at 292 shorter ones. So a barrier with a long O–O is probably too high, and its choice between two mechanisms with unlike O–O lengths is unreliable."}, {"for": ["H₂O₂, as an oxidant", "HO₂⁻, as an oxidant", "peracetic acid, as an oxidant"], "about": "The products' complex is the lowest oxidised form that was found, which may lie further steps beyond the last saddle."}], "members": [{"member": "water", "ωB97M-V": 163.7, "PBE0-D3(BJ)": 154.5, "r²SCAN-D4": 150.4, "LC-ωPBE-D3(BJ)": 169.7, "ωB97M-V in C-PCM": 177.4}, {"member": "OH⁻", "ωB97M-V": 100.0, "PBE0-D3(BJ)": 102.2, "r²SCAN-D4": 101.5, "LC-ωPBE-D3(BJ)": 118.5, "ωB97M-V in C-PCM": 91.0}, {"member": "HF", "ωB97M-V": 154.7, "PBE0-D3(BJ)": 154.2, "r²SCAN-D4": 148.0, "LC-ωPBE-D3(BJ)": 165.2, "ωB97M-V in C-PCM": 165.1}, {"member": "F⁻", "ωB97M-V": 143.3, "PBE0-D3(BJ)": 147.7, "r²SCAN-D4": 141.9, "LC-ωPBE-D3(BJ)": 162.4, "ωB97M-V in C-PCM": 136.2}, {"member": "HF₂⁻", "ωB97M-V": 152.6, "PBE0-D3(BJ)": 157.3, "r²SCAN-D4": 149.1, "LC-ωPBE-D3(BJ)": 171.6, "ωB97M-V in C-PCM": 148.6}, {"member": "H₂O₂, as an oxidant", "ωB97M-V": 99.5, "PBE0-D3(BJ)": 99.7, "LC-ωPBE-D3(BJ)": 127.0, "ωB97M-V in C-PCM": 106.3}, {"member": "HO₂⁻, as an oxidant", "ωB97M-V": 36.3, "PBE0-D3(BJ)": 39.2, "r²SCAN-D4": 34.2, "LC-ωPBE-D3(BJ)": 71.8, "ωB97M-V in C-PCM": 31.1}, {"member": "peracetic acid, as an oxidant", "ωB97M-V": 88.7, "PBE0-D3(BJ)": 75.5, "r²SCAN-D4": 59.3, "LC-ωPBE-D3(BJ)": 108.3, "ωB97M-V in C-PCM": 95.3}]}, {"quantity": "the free energy of the whole reaction with the neutral reagent, between separate molecules with no explicit water at 25 °C, in kJ/mol", "methods_and_checks": ["Each cluster is a free molecule, whose name gives the bond that breaks after a dash, or as atoms 1 and 2 of its SMILES, and one step's rate isn't a film's etch rate. The functionals' values are def2-TZVPD single points by PySCF 2.15.1, in SMD water unless another continuum is named, on B3LYP-D4's structures, which a learned potential proposed, and with B3LYP-D4's vibrations. Any CCSD(T) is Psi4 1.11's DLPNO, with MP2's correction to the basis limit and ωB97M-V's solvation. The separate reactants are the cluster alone, and the etchant with its waters, each at 1 mol/L but for water, which is pure.", "Against eight measured equilibria, ωB97M-V's net reactions are 28 kJ/mol (109%) too favourable for the four in which HF replaces a borate's OH, and 6 (47%) off on average for the rest.", {"for": ["HF"], "about": "Against the NBS tables (Wagman et al., J. Phys. Chem. Ref. Data 11, Suppl. 2, 1982), ωB97M-V in SMD hydrates a lone HF 14 kJ/mol (43%) too weakly, and a water 4 kJ/mol (16%) too strongly, which by itself makes the side with HF too high."}], "members": [{"member": "water", "ωB97M-V": -34.5, "PBE0-D3(BJ)": -19.5, "r²SCAN-D4": -31.5, "LC-ωPBE-D3(BJ)": -25.9, "CCSD(T)": -28.5, "ωB97M-V in C-PCM": -34.8}, {"member": "HF", "ωB97M-V": -58.6, "PBE0-D3(BJ)": -41.0, "r²SCAN-D4": -55.8, "LC-ωPBE-D3(BJ)": -48.9, "CCSD(T)": -48.7, "ωB97M-V in C-PCM": -55.7}, {"member": "H₂O₂, as an oxidant", "ωB97M-V": -444.0, "PBE0-D3(BJ)": -422.8, "r²SCAN-D4": -435.0, "LC-ωPBE-D3(BJ)": -437.9, "CCSD(T)": -451.8, "ωB97M-V in C-PCM": -442.8}, {"member": "peracetic acid, as an oxidant", "ωB97M-V": -447.4, "PBE0-D3(BJ)": -423.8, "r²SCAN-D4": -428.8, "LC-ωPBE-D3(BJ)": -442.3, "CCSD(T)": -452.4, "ωB97M-V in C-PCM": -444.3}], "agreement": {"margin": 4.0, "all methods": {"on_each_member's_sign": {"agree": 4, "disagree": 0}, "on_each_pair's_order": {"agree": 5, "disagree": 1}}, "PBE0-D3(BJ) against ωB97M-V": {"on_each_member's_sign": {"agree": 4, "disagree": 0}, "on_each_pair's_order": {"agree": 5, "disagree": 0, "too_close_to_tell": 1}, "mean_difference": 19.3, "mean_absolute_difference_as_percent_of_the_mean_size": 7.9, "mean_absolute_difference_in_changes_between_members_as_percent_of_their_mean_size": 1.8}, "r²SCAN-D4 against ωB97M-V": {"on_each_member's_sign": {"agree": 4, "disagree": 0}, "on_each_pair's_order": {"agree": 5, "disagree": 0, "too_close_to_tell": 1}, "mean_difference": 8.35, "mean_absolute_difference_as_percent_of_the_mean_size": 3.4, "mean_absolute_difference_in_changes_between_members_as_percent_of_their_mean_size": 3.3}, "LC-ωPBE-D3(BJ) against ωB97M-V": {"on_each_member's_sign": {"agree": 4, "disagree": 0}, "on_each_pair's_order": {"agree": 5, "disagree": 0, "too_close_to_tell": 1}, "mean_difference": 7.37, "mean_absolute_difference_as_percent_of_the_mean_size": 3.0, "mean_absolute_difference_in_changes_between_members_as_percent_of_their_mean_size": 1.0}, "CCSD(T) against ωB97M-V": {"on_each_member's_sign": {"agree": 4, "disagree": 0}, "on_each_pair's_order": {"agree": 5, "disagree": 0, "too_close_to_tell": 1}, "mean_difference": 0.775, "mean_absolute_difference_as_percent_of_the_mean_size": 2.9, "mean_absolute_difference_in_changes_between_members_as_percent_of_their_mean_size": 3.9}, "ωB97M-V in C-PCM against ωB97M-V": {"on_each_member's_sign": {"agree": 4, "disagree": 0}, "on_each_pair's_order": {"agree": 5, "disagree": 0, "too_close_to_tell": 1}, "mean_difference": 1.72, "mean_absolute_difference_as_percent_of_the_mean_size": 0.8, "mean_absolute_difference_in_changes_between_members_as_percent_of_their_mean_size": 0.7}}}]}